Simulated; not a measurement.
{"formula": "Re2P", "space_group": "Pnma", "property": "the elastic constants, and the bulk, shear and Young's moduli", "method": {"name": "small strains, starting from the crystal as relaxed in RPBE", "program": "our DFT code", "run_in": "RPBE", "as_run": ["Our DFT code strained the relaxed crystal, in RPBE."], "in_general": "The cell is strained slightly along each independent direction, its atoms are relaxed, and the elastic constants are read from the stresses, in the ground state's own method and magnetic order. The moduli are Hill's means for a dense polycrystal at 0 K. They say how a perfect crystal gives at first, and nothing of when it yields or breaks. Our DFT code, VASP or ABINIT gives the forces and stresses, and our own scripts fit the constants to them. Outside our DFT code they also relax the atoms, and they correct VASP's stress for its cutoff."}, "notes": ["Our DFT code strained the relaxed crystal, in RPBE."], "values": {"bulk_modulus_in_GPa": 289, "shear_modulus_in_GPa": 180, "Young's_modulus_in_GPa": 447}, "structure": {"cell": {"a": 5.583, "b": 2.968, "c": 10.148}, "sites": [["Re", "4c", 0.147, 0.25, 0.213], ["Re", "4c", 0.174, 0.25, 0.9353], ["P", "4c", 0.0974, 0.25, 0.6019]], "relaxed_in": "RPBE", "starting_structure": "a measured one from the Crystallography Open Database"}, "notes_on_the_results": {"notes": ["Elastic constants in GPa (atoms relaxed under strains of about 2%, x along a and y in the plane of a and b): C₁₁ = 614, C₁₂ = 195, C₁₃ = 181, C₂₂ = 479, C₂₃ = 150, C₃₃ = 482, C₄₄ = 203, C₅₅ = 180, C₆₆ = 172.", "A polycrystal, by Hill's mean: bulk modulus 289 GPa, shear modulus 180 GPa, Young's modulus 447 GPa, Poisson's ratio 0.24."]}, "run_times": {"this_calculation": ["Our DFT code, RPBE relaxation in a fixed cell for the elastic constants, 6 runs (12 atoms, 1,932 k-points): from 68 s to 3.0 min (both of those: 6 steps) on 16 vCPUs, summing to 12 min."]}}